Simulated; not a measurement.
{"formula": "YFe4P2", "space_group": "P4_2/mnm", "property": "relaxed structure and formation energy", "method": {"name": "r²SCAN", "program": "dft", "known_error": "On magnetic metals in our tests, it missed measured formation enthalpies by 0.08 eV per atom and volumes by 2% on average. Its competing phases and elements may have used any of our builds. Put on one zero, their energies agreed within 0.13 meV per atom in nine of ten, but about one magnetic run in fifty ended in another state."}, "notes": ["A learned potential took the relaxation's first steps, and DFT finished it. No distortion of lower symmetry was looked for, except any that an order of spins or orbitals brings, so the crystal may be unstable against one.", "The hull is built from a list of measured and predicted phases of these elements, in the same method. Most of those were relaxed by a learned potential and then loosely by DFT, which in a few left the potential's cell as it was.", "In our tests the cohesive energies of 22 transition metals missed by 0.4 eV per atom on average, and a compound carries its elements' errors in proportion.", "The states at the Fermi level are averaged over about 0.1 eV.", "Our list of phases has no other structure of this formula, so none was compared.", "r²SCAN puts the magnetic metals Cr, Fe and Co too low in energy beside many of their compounds, so one that has been made can seem unstable, most of all where that element is among its competing phases. In our tests, the formation energies of CoSb, Co₂P, Zr₂Co, HfCo₂, FeGe, FeSi and Cr₃Si lay about 0.1 to 0.2 eV per atom above measured ones, but those of Pt's alloys with Cr or Fe (CrPt₃, FePt, FePt₃ and Fe₃Pt) lay about as far below.", "r²SCAN can give a metal moments that are too large, or that the real one lacks, and can choose the wrong order."], "structure": {"cell": {"a": 7.343, "c": 3.604}, "sites": [["Y", "2a", 0, 0, 0], ["Fe", "8i", 0.1583, 0.5838, 0], ["P", "4f", 0.2852, 0.2852, 0]], "relaxed_in": "r²SCAN", "before_relaxation": {"source": "a calculated one, made by putting other elements into a structure from the Materials Project or the Crystallography Open Database and relaxing it with the learned potential PET-OMat", "space_group": "P4_2/mnm", "cell": {"a": 7.032, "c": 3.603}, "sites": [["Y", "2a", 0, 0, 0], ["Fe", "8i", 0.1563, 0.5808, 0], ["P", "4f", 0.2794, 0.2794, 0]]}}, "values": {"formation_energy_eV_per_atom": -0.646, "energy_above_hull_meV_per_atom": 40, "cohesive_energy_eV_per_atom": 4.87, "band_gap_eV": 0.0, "states_at_fermi_level_per_eV_per_atom": 0.49, "unenhanced_sommerfeld_coefficient_mJ_per_K2_per_mol_of_atoms": 1.16, "density_g_per_cm3": 6.4, "volume_Å3_per_atom": 13.88, "magnetic_order": "ferromagnetic", "kind_of_order_is_decided_in_this_method": true, "net_moment_μB_per_formula_unit": 10.3, "dimensions_of_bonding": 3, "is_polar": false, "nearest_neighbours_Å": {"Fe–P": 2.37, "Y–P": 2.87}, "neighbours": {"Y": "6 P (4 at 2.87 and 2 at 2.96 Å), 12 Fe (8 at 3.15 and 4 at 3.27 Å) and 2 Y at 3.60 Å [YP₆ octahedron, angles 78 to 102°]", "Fe": "3 P (2 at 2.37 and 1 at 2.38 Å), 6 Fe (4 at 2.59, 1 at 2.63 and 1 at 2.68 Å) and 3 Y (2 at 3.15 and 1 at 3.27 Å)", "P": "6 Fe (4 at 2.37 and 2 at 2.38 Å) and 3 Y (2 at 2.87 and 1 at 2.96 Å)"}, "lowest_mixture_of_other_formulas": [{"formula": "Fe3P", "space_group": "I-4", "share_of_atoms": 0.571, "formation_energy_eV_per_atom": -0.264, "structure_is_from": "the Materials Project"}, {"formula": "YP", "space_group": "Fm-3m", "share_of_atoms": 0.286, "formation_energy_eV_per_atom": -1.872, "structure_is_from": "the Materials Project"}, {"formula": "Fe", "share_of_atoms": 0.143}], "energy_above_that_mixture_meV_per_atom": 40}, "notes_on_the_results": {"notes": ["Through its 6 P, Y shares edges with 2 Y and 12 Fe, and corners with 8 Y (Y–P–Y 141°) and 12 Fe. Through its 3 P, Fe shares edges with 3 Y and 1 Fe, and corners with 3 Y and 13 Fe (Fe–P–Fe 66 to 143°).", "The formation energy is relative to hcp Y (ferromagnetic in r²SCAN, unlike the real metal; the moments lower that metal by about 40 meV per Y atom), ferromagnetic bcc Fe and black P (measured enthalpies usually start from red P or else from white P, which lies higher).", "The relaxed crystal is itself among the listed phases, one built by analogy with a form of YNi₄P₂."]}, "run_times": {"relaxation_and_ground_state": ["The learned potential PET-OMat, first guess at the structure, which DFT may not use (14 atoms): 9 s on 4 vCPUs (AMD EPYC).", "r²SCAN single point, 16 runs: from 7 s (14 atoms, 224 k-points, light settings) to 2.6 min (28 atoms, 128 k-points, spin-polarised, light settings) on 4 vCPUs, summing to 15 min.", "r²SCAN single point, 6 runs (28 atoms, spin-polarised, light settings): from 14 s (128 k-points) to 23 s (160 k-points) on 16 vCPUs (AMD EPYC), summing to 1.7 min.", "r²SCAN relaxation (14 atoms, 216 k-points, spin-polarised, 7 steps): 25 s on 4 vCPUs (AMD EPYC 9R45).", "r²SCAN relaxation, 2 runs (14 atoms, 192 k-points, spin-polarised): 4 s (6 steps) and 6 s (9 steps) on one H100 GPU.", "r²SCAN single point (14 atoms, 224 k-points, spin-polarised, light settings): 1.9 min on 4 vCPUs (Intel Xeon 6975P-C).", "r²SCAN single point (14 atoms, 63 k-points, spin-polarised): 12 s on 4 vCPUs (Intel Xeon 6975P-C).", "r²SCAN relaxation (14 atoms, 192 k-points, spin-polarised, 6 steps): 80 s on 4 vCPUs (Intel Xeon Platinum 8223CL).", "r²SCAN single point with band energies (14 atoms, 448 k-points, bands at 138 k-points, spin-polarised): 46 s on 4 vCPUs (AMD EPYC 9R45).", "Together these used 1.8 vCPU-hours and 10 s of an H100."]}}